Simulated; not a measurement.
{"material": "amorphous SiO₂/largely crystalline HfO₂ with an oxide layer of 50% Be and 50% Y", "family": "dipole layers between amorphous silica and largely crystalline hafnia", "design": {"dopant": "Be", "codopant": "Y", "share": 50}, "added_cations_1e14_per_cm2": {"Be": 3.63, "Y": 3.63}, "method": "Learned potentials made this structure. NEP89 quenched the two films, and PET-MAD relaxed them, and then, with every mass set to 25 u, melted the middle of the stack at 5000 K, held it at 3200 K for 4.5 ps, cooled it to 1400 K in 9 ps and then to 100 K, and relaxed it. r²SCAN at 500 eV (PAW, Γ point, dipole correction) then relaxed it for up to 12 steps, towards 0.12 eV/Å. Atoms tagged 0 stayed where the potentials put them, and those tagged 2 moved as one body. The undoped stacks' and crystalline oxides' values were calculated beforehand in the DFT code, with the same PAW files. A threshold shift is the vacuum step of a blank, which is the same stack with a layer of HfO₂, less this stack's.", "check_against_measurements": "This method missed its check: for six elements, differences between mean shifts were 0.32 V off, where 0.25 was allowed and predicting no change gives 0.44. That supports a large change's direction, and not its size. The other quantities are unchecked. No measured shift was compared for Be. Measured with Y alone, in other stacks: −0.14 V for 0.1 nm of its oxide, and −0.22 V for 0.7 nm (Zheng et al., IEEE Transactions on Electron Devices, 2022).", "limits": "There is no silicon channel, gate metal or fixed charge, and the layer was put at the interface by hand. The potentials have no explicit long-range electrostatics. PET-MAD's energies favour large dipoles more than r²SCAN's do, so it probably exaggerates differences between layers. The slab's free faces can set its gap. The melt's height is fixed by an assumed volume for each oxide, which the added thickness mostly repeats.", "note": "This is one small glass. Its step scatters from glass to glass by 0.6 to 1.2 V, depending on the layer, so only the mean of many is a prediction. A state's shares are as the DFT code divides it among the atoms, and another division would give other shares.", "zero_of_the_shifts": "The blank only adds HfO₂ to HfO₂, which should shift nothing, yet its vacuum step lies 0.26 ± 0.05 V from that of the stack with no layer, for an unknown cause. So the zero of these shifts is unsure by about that much, and those from the blank were mostly more negative than the measured ones. This layer's mean shift is negative from the blank and positive from the stack with no layer, so the calculation doesn't show which way it moves a threshold.", "threshold_shift_of_all_cells_V": {"mean": -0.148, "standard_error": 0.07, "cells": 128, "mean_from_the_stack_with_no_layer": 0.117}, "r2SCAN": {"vacuum_step_hafnia_less_silica_eV": -0.565, "slab_gap_eV": 4.478, "highest_filled_state_shares": {"Si": 0.0, "O": 0.95, "Hf": 0.05, "Y": 0.0, "Be": 0.0}, "lowest_empty_state_shares": {"Si": 0.05, "O": 0.53, "Hf": 0.3, "Y": 0.1, "Be": 0.02}, "threshold_shift_V": -0.961, "largest_force_left_eV_per_angstrom": 0.077, "dopants": {"Be": {"effective_coordination_number": 3.03, "oxygen_bond_angstrom": 1.56, "share_of_its_oxygens_on_Si": 0.75, "share_of_its_oxygens_on_Hf": 0.25}, "Y": {"effective_coordination_number": 4.59, "oxygen_bond_angstrom": 2.245, "share_of_its_oxygens_on_Si": 0.44, "share_of_its_oxygens_on_Hf": 0.56}}, "Si_O_Si_bridges": 42, "oxygens_on_one_Si": 12, "O_O_bonds": 0}, "structure_from_the_learned_potentials": {"cell_angstrom": [10.5, 10.5, 29.0], "elements": "Si Si O O Si O Si O Si Si O O O O O O Si O O Si O O Si O O O O O Si O O O O Si O O Si Si O O Si O Si Si O O Si Si O O O O O O Si O O O O O O O Si O O Si O Si Si O O Si O O O Hf Hf O Hf Hf O Hf Hf O O O O O O Hf O O O O O O O O O Hf Hf O O O Hf Hf O O O Hf O O O O Hf O Hf O O Hf Hf O Hf Hf Hf Hf O O O O O Hf O Hf O O O O O Hf O O O Hf Y Be O Be O O Be O O O Y Y O Y O Be O O", "tags": "101011110001111000100001101100000001100111100011101010011100011000010001112212221112122122111221222121121112122221211122121121211122221121211122111111111111111111", "positions_angstrom": [[10.098, 1.772, 12.536], [3.743, 7.962, 6.473], [7.013, 3.251, 14.323], [6.683, 7.696, 8.368], [8.226, 3.95, 13.49], [1.26, 7.772, 9.837], [6.648, 1.766, 14.83], [2.728, 5.636, 9.529], [7.82, 4.75, 7.526], [2.595, 2.684, 7.802], [5.491, 1.182, 6.639], [3.225, 1.177, 13.429], [8.857, 2.813, 12.49], [5.809, 1.879, 16.195], [6.432, 9.612, 10.303], [7.615, 5.301, 9.044], [2.109, 6.927, 8.782], [10.08, 1.79, 8.639], [6.406, 6.9, 10.935], [6.416, 6.373, 9.252], [4.412, 10.348, 8.601], [3.906, 3.559, 8.122], [4.159, 0.345, 7.065], [5.118, 2.858, 12.643], [6.249, 7.219, 13.777], [9.396, 4.462, 7.363], [5.739, 0.754, 13.828], [4.675, 0.718, 11.188], [6.806, 7.455, 6.756], [1.114, 6.364, 7.65], [6.284, 1.548, 9.136], [2.072, 2.208, 9.239], [2.573, 7.153, 5.621], [4.028, 4.717, 9.242], [5.128, 5.672, 8.59], [0.426, 1.776, 11.139], [0.05, 8.816, 9.582], [6.64, 1.864, 7.57], [7.368, 5.939, 6.501], [4.792, 5.487, 12.718], [9.466, 9.158, 12.442], [9.341, 4.522, 14.468], [8.656, 10.209, 15.744], [9.496, 8.738, 6.828], [3.752, 9.564, 6.173], [1.523, 3.654, 7.129], [4.676, 1.314, 12.688], [0.755, 1.347, 9.642], [4.408, 4.072, 10.63], [0.493, 5.216, 5.433], [7.491, 5.127, 12.592], [6.892, 3.44, 7.293], [10.401, 8.254, 13.335], [9.544, 8.254, 8.389], [1.056, 6.641, 6.058], [9.585, 8.881, 10.845], [9.58, 0.25, 12.717], [0.839, 10.235, 9.429], [3.296, 7.754, 8.037], [2.926, 1.389, 6.912], [8.011, 1.134, 7.173], [7.838, 8.734, 12.525], [4.149, 4.07, 12.227], [10.473, 7.84, 5.876], [5.292, 7.533, 6.14], [9.605, 1.288, 7.145], [10.063, 10.273, 6.763], [5.469, 0.28, 9.808], [0.107, 3.94, 6.425], [7.954, 8.522, 6.286], [10.096, 2.412, 6.036], [6.259, 6.153, 12.536], [3.211, 2.236, 19.737], [8.398, 9.218, 19.59], [1.853, 3.977, 21.75], [8.573, 0.476, 23.132], [6.73, 2.415, 18.056], [4.571, 7.482, 21.556], [3.326, 0.478, 23.141], [5.987, 2.228, 22.031], [8.113, 7.349, 17.9], [1.786, 9.215, 18.289], [1.784, 2.256, 18.222], [9.824, 3.98, 21.546], [0.446, 2.3, 19.854], [9.822, 0.479, 21.55], [4.622, 2.231, 23.508], [5.736, 9.006, 19.803], [4.572, 0.482, 21.554], [0.74, 5.728, 22.032], [0.335, 3.963, 17.73], [1.895, 9.72, 16.316], [8.428, 2.064, 19.272], [9.821, 7.479, 21.547], [1.852, 7.48, 21.752], [8.349, 10.372, 17.347], [9.87, 2.231, 23.506], [7.43, 9.229, 23.556], [7.43, 5.724, 23.561], [6.808, 9.06, 18.006], [5.987, 9.228, 22.034], [5.62, 7.141, 17.813], [8.097, 4.038, 17.821], [2.179, 2.228, 23.567], [9.552, 7.477, 19.401], [9.513, 0.368, 19.4], [3.141, 5.785, 19.621], [2.18, 9.229, 23.566], [0.453, 9.21, 19.914], [3.324, 7.478, 23.143], [7.102, 0.478, 21.74], [4.572, 3.986, 21.556], [1.852, 0.478, 21.753], [3.198, 0.61, 17.858], [0.739, 2.228, 22.035], [5.586, 4.129, 17.941], [7.013, 5.673, 18.409], [5.693, 5.743, 19.962], [9.871, 9.224, 23.506], [8.576, 7.475, 23.133], [9.574, 3.922, 19.345], [7.429, 2.226, 23.555], [4.414, 0.506, 19.478], [4.316, 7.439, 19.424], [0.738, 9.227, 22.035], [1.708, 5.781, 18.03], [7.102, 3.978, 21.741], [3.24, 9.228, 19.678], [10.225, 10.142, 15.489], [5.71, 2.401, 19.862], [7.099, 7.476, 21.748], [3.324, 3.978, 23.142], [9.871, 5.726, 23.503], [8.575, 3.976, 23.131], [0.456, 5.703, 19.739], [0.496, 0.448, 18.006], [4.622, 5.729, 23.518], [6.059, 0.486, 18.353], [2.179, 5.729, 23.562], [4.226, 4.021, 19.459], [0.462, 7.616, 17.883], [8.464, 5.671, 19.795], [4.624, 9.231, 23.512], [5.985, 5.726, 22.039], [0.609, 3.879, 15.423], [2.193, 2.354, 13.2], [8.084, 1.065, 15.041], [7.331, 8.328, 13.949], [2.838, 3.998, 17.882], [1.482, 1.915, 16.183], [7.003, 8.587, 11.175], [0.696, 2.284, 13.62], [5.341, 9.273, 16.427], [3.017, 7.497, 17.704], [1.115, 8.05, 15.113], [3.802, 0.111, 15.642], [7.874, 8.895, 15.222], [4.63, 7.396, 15.726], [2.694, 3.764, 12.811], [0.81, 0.437, 16.31], [3.252, 8.472, 14.661], [1.506, 5.864, 15.93]]}, "structure_after_r2SCAN": {"cell_angstrom": [10.5, 10.5, 29.0], "elements": "Si Si O O Si O Si O Si Si O O O O O O Si O O Si O O Si O O O O O Si O O O O Si O O Si Si O O Si O Si Si O O Si Si O O O O O O Si O O O O O O O Si O O Si O Si Si O O Si O O O Hf Hf O Hf Hf O Hf Hf O O O O O O Hf O O O O O O O O O Hf Hf O O O Hf Hf O O O Hf O O O O Hf O Hf O O Hf Hf O Hf Hf Hf Hf O O O O O Hf O Hf O O O O O Hf O O O Hf Y Be O Be O O Be O O O Y Y O Y O Be O O", "tags": "101011110001111000100001101100000001100111100011101010011100011000010001112212221112122122111221222121121112122221211122121121211122221121211122111111111111111111", "positions_angstrom": [[10.055, 1.708, 12.477], [3.743, 7.962, 6.473], [7.006, 3.195, 14.246], [6.683, 7.696, 8.368], [8.208, 3.888, 13.396], [1.256, 7.761, 9.842], [6.638, 1.695, 14.718], [2.728, 5.634, 9.522], [7.82, 4.75, 7.526], [2.595, 2.684, 7.802], [5.491, 1.182, 6.639], [3.224, 1.12, 13.369], [8.823, 2.756, 12.38], [5.754, 1.761, 16.048], [6.421, 9.6, 10.282], [7.615, 5.301, 9.044], [2.109, 6.927, 8.782], [10.08, 1.79, 8.639], [6.369, 6.879, 10.918], [6.416, 6.373, 9.252], [4.412, 10.348, 8.601], [3.906, 3.559, 8.122], [4.159, 0.345, 7.065], [5.091, 2.827, 12.619], [6.242, 7.15, 13.736], [9.396, 4.462, 7.363], [5.782, 0.684, 13.681], [4.631, 0.714, 11.126], [6.806, 7.455, 6.756], [1.114, 6.364, 7.65], [6.284, 1.548, 9.136], [2.072, 2.208, 9.239], [2.573, 7.153, 5.621], [4.028, 4.717, 9.242], [5.128, 5.672, 8.59], [0.422, 1.672, 11.109], [0.062, 8.814, 9.566], [6.64, 1.864, 7.57], [7.368, 5.939, 6.501], [4.758, 5.447, 12.713], [9.418, 9.122, 12.396], [9.34, 4.465, 14.346], [8.644, 10.154, 15.646], [9.496, 8.738, 6.828], [3.752, 9.564, 6.173], [1.523, 3.654, 7.129], [4.668, 1.279, 12.629], [0.768, 1.312, 9.609], [4.394, 4.055, 10.623], [0.493, 5.216, 5.433], [7.451, 5.058, 12.5], [6.892, 3.44, 7.293], [10.343, 8.179, 13.249], [9.544, 8.254, 8.389], [1.056, 6.641, 6.058], [9.572, 8.923, 10.797], [9.496, 0.21, 12.686], [0.875, 10.211, 9.348], [3.296, 7.754, 8.037], [2.926, 1.389, 6.912], [8.011, 1.134, 7.173], [7.8, 8.685, 12.478], [4.114, 4.033, 12.216], [10.473, 7.84, 5.876], [5.292, 7.533, 6.14], [9.605, 1.288, 7.145], [10.063, 10.273, 6.763], [5.47, 0.274, 9.792], [0.107, 3.94, 6.425], [7.954, 8.522, 6.286], [10.096, 2.412, 6.036], [6.232, 6.095, 12.501], [3.171, 2.09, 19.56], [8.341, 9.067, 19.421], [1.786, 3.825, 21.561], [8.506, 0.324, 22.943], [6.704, 2.265, 17.908], [4.505, 7.329, 21.367], [3.259, 0.326, 22.952], [5.92, 2.075, 21.842], [8.08, 7.215, 17.712], [1.747, 9.072, 18.134], [1.754, 2.111, 18.069], [9.757, 3.828, 21.356], [0.399, 2.164, 19.673], [9.756, 0.327, 21.36], [4.555, 2.079, 23.319], [5.689, 8.852, 19.598], [4.505, 0.33, 21.364], [0.673, 5.576, 21.842], [0.308, 3.833, 17.563], [1.851, 9.573, 16.167], [8.385, 1.93, 19.128], [9.754, 7.327, 21.357], [1.786, 7.328, 21.562], [8.341, 10.3, 17.244], [9.804, 2.078, 23.316], [7.364, 9.077, 23.366], [7.363, 5.572, 23.371], [6.774, 8.924, 17.812], [5.92, 9.076, 21.844], [5.588, 6.993, 17.616], [8.072, 3.883, 17.64], [2.113, 2.076, 23.378], [9.501, 7.336, 19.212], [9.456, 0.218, 19.215], [3.093, 5.643, 19.436], [2.114, 9.076, 23.377], [0.391, 9.059, 19.723], [3.258, 7.326, 22.954], [7.035, 0.326, 21.551], [4.505, 3.833, 21.367], [1.785, 0.326, 21.564], [3.16, 0.454, 17.7], [0.673, 2.076, 21.846], [5.557, 3.972, 17.768], [6.982, 5.526, 18.21], [5.647, 5.599, 19.764], [9.805, 9.072, 23.317], [8.509, 7.322, 22.943], [9.525, 3.776, 19.169], [7.362, 2.073, 23.365], [4.381, 0.35, 19.297], [4.282, 7.292, 19.242], [0.672, 9.075, 21.845], [1.673, 5.636, 17.885], [7.036, 3.826, 21.552], [3.193, 9.08, 19.517], [10.195, 10.058, 15.349], [5.659, 2.248, 19.681], [7.032, 7.324, 21.559], [3.258, 3.826, 22.953], [9.804, 5.573, 23.314], [8.508, 3.823, 22.941], [0.404, 5.567, 19.561], [0.469, 0.315, 17.844], [4.555, 5.577, 23.328], [6.032, 0.338, 18.187], [2.112, 5.576, 23.373], [4.189, 3.878, 19.273], [0.422, 7.47, 17.686], [8.412, 5.528, 19.602], [4.557, 9.078, 23.323], [5.918, 5.574, 21.85], [0.613, 3.776, 15.301], [2.169, 2.275, 13.16], [8.082, 1.026, 14.966], [7.293, 8.272, 13.9], [2.808, 3.854, 17.699], [1.489, 1.769, 16.026], [6.954, 8.562, 11.16], [0.665, 2.206, 13.539], [5.269, 9.14, 16.27], [2.98, 7.366, 17.533], [1.083, 7.891, 14.996], [3.733, -0.02, 15.505], [7.82, 8.854, 15.166], [4.538, 7.256, 15.591], [2.663, 3.702, 12.792], [0.798, 0.307, 16.173], [3.192, 8.343, 14.494], [1.523, 5.732, 15.77]]}, "run_times": ["melt and quench of 2 cells with the learned potential PET-MAD, 64 runs (162 atoms): 2,547 to 5,842 s each on 4 vCPUs (AMD EPYC, Intel Xeon).", "r²SCAN relaxation, 128 runs (162 atoms): 96 to 943 s each on 16 vCPUs (AMD EPYC, Intel Xeon).", "HSE06 single point, 4 runs (162 atoms): 410 to 901 s each on 16 vCPUs (AMD EPYC, Intel Xeon)."]}